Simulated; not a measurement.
{"formula": "NaGdIn2Br6", "space_group": "C2", "property": "magnetic ground state among collinear orders", "method": {"name": "r²SCAN+rVV10", "program": "dft", "known_error": "On compounds whose moments are Gd's in our tests, it told rightly whether a magnet has a net moment or is an antiferromagnet in 74 of 88, and gave a net moment to 14 of the 68 antiferromagnets. Its competing phases and elements may have used any of our builds. Put on one zero, their energies agreed within 0.13 meV per atom in nine of ten, but about one magnetic run in fifty ended in another state."}, "notes": ["The moments are spins alone, and a site's is that within a sphere whose radius is about 0.4 of its atom's shortest bond.", "The gap of a halide in r²SCAN+rVV10 is typically 25 to 35% too narrow, by our tests."], "caution": "Some of these results are doubtful; see the notes after them.", "structure": {"cell": {"a": 7.623, "b": 13.165, "c": 7.497, "beta": 107.57}, "sites": [["Na", "2a", 0, 0, 0], ["Gd", "2a", 0, 0.6683, 0], ["In", "2a", 0, 0.3301, 0], ["In", "2b", 0, 0.4829, 0.5], ["Br", "4c", 0.1957, 0.8262, 0.2275], ["Br", "4c", 0.2326, 0.6533, 0.7664], ["Br", "4c", 0.2435, 0.5235, 0.2246]], "relaxed_in": "r²SCAN+rVV10", "starting_structure": "a calculated one, made by putting other elements into a structure from the Materials Project or the Crystallography Open Database and relaxing it with the learned potential PET-OMat"}, "values": {"magnetic_order": "ferromagnetic", "kind_of_order_is_decided_in_this_method": false, "net_moment_μB_per_formula_unit": 7.0, "magnetisation_T": 0.23, "site_moments_μB": {"Gd": 6.97}, "list_of_orders": [{"order": "spins opposed in none of the Gd–Gd pairs at 7.50 Å and all at 7.61 Å", "energy_meV_per_magnetic_atom": -0.1}, {"order": "spins opposed in none of the Gd–Gd pairs at 7.50 Å and half at 7.61 Å", "energy_meV_per_magnetic_atom": -0.1}, {"order": "spins opposed in all of the Gd–Gd pairs at 7.50 Å and none at 7.61 Å", "energy_meV_per_magnetic_atom": -0.1}, {"order": "spins opposed in all of the Gd–Gd pairs at 7.50 Å and half at 7.61 Å", "energy_meV_per_magnetic_atom": -0.1}, {"order": "parallel spins", "energy_meV_per_magnetic_atom": 0}]}, "ground_state": {"method": "r²SCAN+rVV10", "program": "dft", "energy_above_hull_meV_per_atom": 66}, "notes_on_the_results": {"notes": ["By their coarse meshes of k-points, the list's energies can be several meV off.", "The magnetic order is undecided, since the lowest states are too close to rank with confidence. One of them has opposed spins and no net moment, and the values are for another. The spins lie 7.5 Å or more apart and hardly couple, so they would be paramagnetic at all but the lowest temperatures.", "No state is clearly lower than this one, of those found from ten collinear starts. The list's distances and energies, per Gd, are from rougher runs with fewer k-points, on the structure relaxed from parallel spins. With the full k-points, and relaxed only where that promised a gain, the best other state lies 0.1 meV per Gd lower. That is so slight that parallel spins are shown by convention. The list leaves out further states, from 0.0 up."]}}